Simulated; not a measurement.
{"formula": "C12H12CoN8O2", "space_group": "P2_1/c", "property": "electric field gradients and quadrupole couplings", "method": {"name": "r²SCAN+rVV10", "program": "dft", "known_error": "In our tests on 74 crystals, none a known magnet or with a U, 83 quadrupole couplings lay typically 10% from the measured ones, but small ones can be far off, and in four salts with nearly degenerate d orbitals Fe's Mössbauer splittings were mostly 1.6 to 3 times too large."}, "notes": ["The gradients are for atoms at rest. Vzz is the tensor's principal value of largest size. A coupling is the size of eQVzz/h, for the isotope's tabulated quadrupole moment Q (Stone, IAEA, INDC(NDS)-0833, 2021). A site's number counts its element's sites in the structure's order.", "The gradients are those of the magnetic state, whose order, uneven filling of the orbitals or slight distortion can give a site a gradient or an asymmetry that the structure's symmetry forbids. Where it makes a site's atoms differ, the largest is given. An NQR line leaves out the hyperfine field of that order, which would split it.", "Our tests had no ²H, and no ¹⁴N in a molecule. Where water or a CH₃, NH₃ or NH₄ group turns, a measured coupling is an average, and can be far smaller.", "The remaining notes are on the crystal's structure and ground state.", "r²SCAN makes azides too stable beside N₂. So an azide can seem stable though the real one would release energy by giving off N₂.", "Without a U, the gap in r²SCAN+rVV10 of a compound with moments on an open d shell can be several times too narrow.", "r²SCAN+rVV10 can choose the wrong magnetic order, or give one to a crystal that really has none."], "caution": "Some of these results are doubtful; see the notes after them.", "values": {"sites": {"Co": {"Vzz_1e21_V_per_m2": -11.7, "asymmetry": 0.81, "Vzz_axis": "at 81° to its shortest bond (to N)", "isotope": "59Co", "quadrupole_coupling_size_MHz": 119, "highest_NQR_line_MHz": 23.6}, "C1": {"Vzz_1e21_V_per_m2": 3.27, "asymmetry": 0.82}, "C2": {"Vzz_1e21_V_per_m2": 3.03, "asymmetry": 0.79}, "C3": {"Vzz_1e21_V_per_m2": 3.04, "asymmetry": 0.08}, "C4": {"Vzz_1e21_V_per_m2": 3.04, "asymmetry": 0.06}, "C5": {"Vzz_1e21_V_per_m2": 3.64, "asymmetry": 0.26}, "C6": {"Vzz_1e21_V_per_m2": 3.02, "asymmetry": 0.26}, "O": {"Vzz_1e21_V_per_m2": 16.5, "asymmetry": 0.98, "isotope": "17O", "quadrupole_coupling_size_MHz": 10.2, "highest_NQR_line_MHz": 2.72}, "N1": {"Vzz_1e21_V_per_m2": 3.46, "asymmetry": 0.57, "isotope": "14N", "quadrupole_coupling_size_MHz": 1.71, "highest_NQR_line_MHz": 1.53}, "N2": {"Vzz_1e21_V_per_m2": -1.01, "asymmetry": 0.28, "isotope": "14N", "quadrupole_coupling_size_MHz": 0.498, "highest_NQR_line_MHz": 0.409}, "N3": {"Vzz_1e21_V_per_m2": 4.97, "asymmetry": 0.16, "isotope": "14N", "quadrupole_coupling_size_MHz": 2.45, "highest_NQR_line_MHz": 1.94}, "N4": {"Vzz_1e21_V_per_m2": -6.96, "asymmetry": 0.22, "isotope": "14N", "quadrupole_coupling_size_MHz": 3.44, "highest_NQR_line_MHz": 2.77}, "H1": {"Vzz_1e21_V_per_m2": 2.76, "asymmetry": 0.06, "isotope": "2H", "quadrupole_coupling_size_MHz": 0.191, "highest_NQR_line_MHz": 0.146}, "H2": {"Vzz_1e21_V_per_m2": 2.92, "asymmetry": 0.06, "isotope": "2H", "quadrupole_coupling_size_MHz": 0.202, "highest_NQR_line_MHz": 0.154}, "H3": {"Vzz_1e21_V_per_m2": 2.79, "asymmetry": 0.07, "isotope": "2H", "quadrupole_coupling_size_MHz": 0.193, "highest_NQR_line_MHz": 0.148}, "H4": {"Vzz_1e21_V_per_m2": 3.62, "asymmetry": 0.13, "isotope": "2H", "quadrupole_coupling_size_MHz": 0.25, "highest_NQR_line_MHz": 0.196}, "H5": {"Vzz_1e21_V_per_m2": 2.99, "asymmetry": 0.04, "isotope": "2H", "quadrupole_coupling_size_MHz": 0.207, "highest_NQR_line_MHz": 0.157}, "H6": {"Vzz_1e21_V_per_m2": 2.57, "asymmetry": 0.05, "isotope": "2H", "quadrupole_coupling_size_MHz": 0.178, "highest_NQR_line_MHz": 0.135}}}, "structure": {"cell": {"a": 10.765, "b": 6.532, "c": 9.721, "beta": 109.25}, "sites": [["Co", "2a", 0, 0, 0], ["C", "4e", 0.1989, 0.1504, 0.6211], ["C", "4e", 0.2581, 0.0548, 0.2538], ["C", "4e", 0.3076, 0.0472, 0.7128], ["C", "4e", 0.3658, 0.1483, 0.3527], ["C", "4e", 0.3944, 0.1488, 0.8316], ["C", "4e", 0.4845, 0.5485, 0.5655], ["O", "4e", 0.3871, 0.7016, 0.5166], ["N", "4e", 0.0167, 0.7351, 0.6554], ["N", "4e", 0.0627, 0.7227, 0.2781], ["N", "4e", 0.1103, 0.6759, 0.402], ["N", "4e", 0.1742, 0.1516, 0.1389], ["H", "4e", 0.1299, 0.0733, 0.5285], ["H", "4e", 0.24, 0.6054, 0.7664], ["H", "4e", 0.3256, 0.6089, 0.1867], ["H", "4e", 0.2987, 0.6438, 0.4772], ["H", "4e", 0.4263, 0.0593, 0.4433], ["H", "4e", 0.4531, 0.0758, 0.1226]], "relaxed_in": "r²SCAN+rVV10", "starting_structure": "a measured one from the Crystallography Open Database"}, "ground_state": {"method": "r²SCAN+rVV10", "program": "dft", "energy_above_hull_meV_per_atom": 294, "magnetic_order": "antiferromagnetic"}, "notes_on_the_results": {"notes": ["By Löwdin's projections, Co's d orbitals hold 7.30 electrons, and dxy + dx²−y² − (dxz + dyz)/2 − dz² is −0.41, with z along the axis of Vzz. These counts move charge from anions to cations, so they compare only between sites with like neighbours, and to about 0.03 electron. A positive imbalance makes Vzz more positive, but uneven p orbitals, which aren't counted, often outweigh it.", "Where the asymmetry is near 1, Vzz's sign and axis say little.", "The remaining notes are on the crystal's structure and ground state.", "Its volume ends 6% smaller than in the measured structure from which it began."]}, "run_times": {"this_property": ["r²SCAN+rVV10 single point with electric field gradients (70 atoms, 60 k-points, spin-polarised): 2.8 min on 16 vCPUs (AMD EPYC).", "r²SCAN+rVV10 single point (70 atoms, 60 k-points, spin-polarised): 3.4 min on 16 vCPUs (AMD EPYC).", "Together these used 1.7 vCPU-hours."]}}